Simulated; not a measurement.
{"formula": "LaIr2In5", "space_group": "Immm", "property": "Bader charges", "method": {"name": "r²SCAN, with Bader's analysis of the density", "program": "our DFT code", "known_error": "In our tests on over 100 crystals, our DFT code's and VASP's mean charges of an element differed by 0.01 e in the median, and by about 0.3 e at most, in perchlorates, where our DFT code's match a calculation with all the electrons."}, "notes": ["A Bader charge is not an oxidation state: in a salt it's usually smaller, and in an alloy it also counts how the atoms share the space.", "Our own script averages the atoms' charges, and gives any maximum of the density on a bond between two like atoms of a non-metal or metalloid to those atoms.", "Electrons between the atoms, as in an electride, count as an atom's unless the density has a maximum there.", "The values leave out spin–orbit coupling."], "values": {"mean_charges_e": {"La": 1.63, "Ir": -1.5, "In": 0.27}, "mean_basin_volumes_Å3": {"La": 24.3, "Ir": 25.7, "In": 21.0}}, "structure": {"cell": {"a": 4.252, "b": 8.216, "c": 10.358}, "sites": [["La", "2a", 0, 0, 0], ["Ir", "4j", 0.5, 0, 0.2446], ["In", "2d", 0.5, 0, 0.5], ["In", "8l", 0, 0.192, 0.3443]], "relaxed_in": "r²SCAN", "starting_structure": "a calculated one from the Alexandria database"}, "ground_state": {"method": "r²SCAN", "program": "our DFT code", "energy_above_hull_meV_per_atom": 42, "magnetic_order": "none"}, "run_times": {"this_property": ["Our DFT code, r²SCAN single point with Bader charges (8 atoms, 540 k-points): 30 s on 4 vCPUs (AMD EPYC)."]}}